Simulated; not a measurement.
{"formula": "MgZnO2", "space_group": "Pmc2_1", "property": "a dopant's or impurity's charge states, levels and formation energy", "of": {"defect": "B on O's site", "site": ["O", "2a", 0, 0.1638, 0.6163]}, "series": ["Guests on O's site in MgZnO2 (Pmc2_1)", "B on O's site in different crystals"], "results": {"r²SCAN": {"method": {"name": "r²SCAN supercell at one k-point, searched from several starting structures in PBEsol, corrected for its size, and set against HSE06's band edges, with the energies of the states that are stable or nearly so from a larger supercell of 160 atoms", "program": "VASP 6.6.1 for the supercells and the alignment of the band edges, and our DFT code for the host's permittivities, gap in HSE06 and competing phases, with our own scripts for the search, the relaxations and the size correction", "known_error": "As it's run here, against 16 measured levels of s and p elements on a site (12 in Si or Ge), this method was 0.09 eV off on average, or 7% of the gap (34% at worst), where guessing mid-gap is 31% off. That passed our mark. It gave no value for 2 more. The tests of the method as it's run here weren't blind: the calculation, and our rules for which values count, were refined after results on those cases had been seen, though nothing was fitted to them. Formation energies were checked only for 8 interstitial 3d metals in Si, and were 0.43 eV (16%) from measured ones on average, and mostly too low.", "formation_energies": "They are VASP's, all lowered by 0.29 eV, which is our DFT code's difference from it on single points at a charge of +3, each with its own elements. That is because VASP's PAW files here are lighter. At a charge of +5 the shifted energy still lies about 0.18 eV above our DFT code's."}, "values": {"host_band_gap_in_HSE06_eV": 3.87, "stable_charges": [5, 3, 2, 1, 0], "transition_levels": [{"charges": "+5/+3", "above_valence_band_eV": 1.44, "below_conduction_band_eV": 2.42}, {"charges": "+3/+2", "above_valence_band_eV": 2.33, "below_conduction_band_eV": 1.54}, {"charges": "+2/+1", "above_valence_band_eV": 2.85, "below_conduction_band_eV": 1.01}, {"charges": "+1/0", "rests_on": "a hydrogen-like model with r²SCAN's band mass", "above_valence_band_eV": 3.78, "below_conduction_band_eV": 0.08, "kind": "shallow donor"}], "formation_energy_with_fermi_level_at_valence_band_top_eV": {"+5": -5.21, "+4": -3.3, "+3": -2.33, "+2": -0.01, "+1": 2.85, "0": 6.63}, "formation_energy_with_fermi_level_in_mid_gap_eV": 3.47, "growth_for_these_energies": {"favours_the_defect": "most", "chemical_potentials_from_elements_at_0_K_eV": {"B": -2.01, "O": -3.28}, "in_equilibrium_with": ["the phases into which the crystal would decompose, in its place", "elemental Zn", "solid ZnO from the Materials Project", "solid Mg₃(BO₃)₂ from the Materials Project", "solid MgO from the Materials Project"]}, "unpaired_electrons": {"+5": 0, "+3": 0, "+2": 1, "+1": 0}, "capture_of_a_carrier": {"charge_before": 5, "captures": "electron", "zero_phonon_line_eV": 1.96, "relaxation_energy_eV": 0.46, "emission_peak_if_radiative_eV": 1.49, "emission_width_at_300_K_eV": 0.37}}, "bader_charges": {"method": "Bader's partition of r²SCAN's density in our DFT code, on VASP's structures and spins, in units of e. They are usually much smaller than formal charges.", "by_the_cell's_charge": {"+5": {"guest": 2.41, "atom_that_it_replaces": -1.5, "nearest_neighbours": [{"element": "O", "count": 3, "mean_charge": -1.6, "in_the_perfect_crystal": -1.5}]}, "+3": {"guest": 2.38, "atom_that_it_replaces": -1.5, "nearest_neighbours": [{"element": "O", "count": 3, "mean_charge": -1.61, "in_the_perfect_crystal": -1.5}]}, "+2": {"guest": 1.6, "atom_that_it_replaces": -1.5, "nearest_neighbours": [{"element": "O", "count": 2, "mean_charge": -1.64, "in_the_perfect_crystal": -1.5}]}, "+1": {"guest": 1.3, "atom_that_it_replaces": -1.5, "nearest_neighbours": [{"element": "O", "count": 2, "mean_charge": -1.64, "in_the_perfect_crystal": -1.5}]}}}, "second_code": {"method": "Our DFT code repeated the stable states in r²SCAN as single points on VASP's structures and spins, with its own PAW files and its own energies of the elements. It then searched each for a lower electronic state, with the spin free and the atoms held. The structures, the band edges, any change in a larger supercell and any hydrogen-like estimate are taken from the first calculation, so those aren't checked.", "levels_above_valence_band": {"(+5/+3)": {"VASP_eV": 1.44, "dft_eV": 1.53, "difference_as_percent_of_the_gap": 2.4}, "(+3/+2)": {"VASP_eV": 2.33, "dft_eV": 2.38}, "(+2/+1)": {"VASP_eV": 2.85, "dft_eV": 2.9, "difference_as_percent_of_the_gap": 1.1}}, "formation_energy_from_the_elements_in_mid_gap": {"VASP_eV": 5.04, "dft_eV": 4.75, "difference_as_percent": -5.7}, "search_by_charge": {"+5": "It found no state more than 0.05 eV lower.", "+3": "It found no state more than 0.05 eV lower.", "+2": "It found no state more than 0.05 eV lower.", "+1": "It found no state more than 0.05 eV lower."}}, "g0w0": {"method": "Our DFT code ran G₀W₀ from r²SCAN, without spin–orbit coupling, on the host's own cell, with a k-mesh of 4×3×3, and on the defect's closed shells, with the supercell's 64 sites and one k-point. A closed shell's quasiparticle gives the level with the atoms held, and our own code corrects that for the cell's size, taking its charge as a point. VASP's energy of the relaxation that follows is added where an electron leaves, and subtracted where one arrives. A level that takes several electrons at once is the mean of its steps. These levels weren't converged in the cell's size or checked against measurements, and a d or f level can depend strongly on the functional from which G₀W₀ starts.", "host's_gap_eV": 4.8, "levels": {"(+2/+1)": {"r²SCAN's_level_as_percent_of_HSE06's_gap": 74, "G₀W₀'s_level_above_its_valence_band_eV": 3.35, "as_percent_of_its_gap": 70, "steps": [{"from_charge": 1, "to_charge": 2, "G₀W₀'s_level_with_the_atoms_held_eV": 2.42, "r²SCAN's_relaxation_energy_eV": 0.79, "change_in_a_larger_supercell_eV": 0.14}]}}}}, "HSE06": {"method": {"name": "HSE06 supercell at one k-point, with the atoms relaxed from where r²SCAN left them after a search in PBEsol, and corrected for its size, with r²SCAN's changes of energy in a larger supercell of 160 atoms", "program": "Our DFT code, after the semilocal runs in VASP 6.6.1, with our own scripts for the search, the relaxations and the size correction", "known_error": "As it's run here, against 18 measured levels of s and p elements on a site (13 in Si or Ge), this method was 0.08 eV off on average, or 9% of the gap (36% at worst), and mostly too high, where guessing mid-gap is 32% off. That passed our mark. The tests of the method as it's run here weren't blind: the calculation, and our rules for which values count, were refined after results on those cases had been seen, though nothing was fitted to them."}, "values": {"host_band_gap_eV": 3.87, "stable_charges": [5, 3, 2, 1, 0], "transition_levels": [{"charges": "+5/+3", "above_valence_band_eV": 1.5, "below_conduction_band_eV": 2.37}, {"charges": "+3/+2", "below_conduction_band_eV": 1.13}, {"charges": "+2/+1", "above_valence_band_eV": 2.83, "below_conduction_band_eV": 1.04}, {"charges": "+1/0", "rests_on": "a hydrogen-like model with r²SCAN's band mass", "above_valence_band_eV": 3.78, "below_conduction_band_eV": 0.08, "kind": "shallow donor"}]}}, "DD-RSH-CAM": {"method": {"name": "DD-RSH-CAM supercell at one k-point, with the atoms relaxed from where r²SCAN left them after a search in PBEsol, and corrected for its size, with r²SCAN's changes of energy in a larger supercell of 160 atoms", "program": "Our DFT code, after the semilocal runs in VASP 6.6.1, with our own scripts for the search, the relaxations and the size correction", "known_error": "As it's run here, against 16 measured levels of s and p elements on a site (13 in Si or Ge), this method was 0.10 eV off on average, or 10% of the gap (42% at worst), and mostly too high, where guessing mid-gap is 31% off. That passed our mark. It gave no value for 2 more. The tests of the method as it's run here weren't blind: the calculation, and our rules for which values count, were refined after results on those cases had been seen, though nothing was fitted to them."}, "values": {"host_band_gap_eV": 5.73, "stable_charges": [5, 3, 1, -1], "further_charges_may_be_stable": true, "transition_levels": [{"charges": "+5/+3", "above_valence_band_eV": 2.93, "below_conduction_band_eV": 2.81}, {"charges": "+3/+1", "above_valence_band_eV": 4.17, "below_conduction_band_eV": 1.56}, {"charges": "+1/-1", "above_valence_band_eV": 5.58, "below_conduction_band_eV": 0.15}]}}}, "formation_energy_from_the_elements_in_mid_gap": {"about": "The guest comes from its element at 0 K, and any atom that it replaces returns to its own, so no compound limits their chemical potentials. The Fermi level is in the middle of HSE06's gap, and each method has its own lowest charge there. The elements have r²SCAN's structures and magnetic orders in each method, but for weak moments and moves worth under 0.05 eV, and any change that r²SCAN found in a larger supercell is added in each. Unless it's noted otherwise, the r²SCAN and rev-vdW-DF2 values are VASP's, shifted by our DFT code's difference from it on single points in r²SCAN. The HSE06 value comes from the same code and supercells as its levels, with no dispersion forces. The rev-vdW-DF2 value comes from single points in VASP on r²SCAN's structures and spins, at each charge within 0.5 eV of the lowest in r²SCAN. HSE06's and rev-vdW-DF2's formation energies haven't been checked against measurements. The shift of VASP's values is 0.29 eV downwards.", "r²SCAN": {"program": "VASP, shifted towards our DFT code", "charge": 3, "energy_eV": 4.75}, "HSE06": {"program": "our DFT code", "charge": 3, "energy_eV": 4.36, "by_charge_with_fermi_level_at_valence_band_top_eV": {"+5": -4.43, "+3": -1.44, "+2": 1.3, "+1": 4.13}}, "rev-vdW-DF2": {"program": "VASP, shifted towards our DFT code", "charge": 3, "energy_eV": 4.39}, "agreement": {"on_the_sign": "they agree", "spread_eV": 0.39, "spread_as_percent_of_the_mean_size": 9}}, "explaining_quantities": {"about": "These are for the first supercell, and the charges that came out stable, except those whose energy is only an estimate. Each functional relaxes from the last one's structure, and stops once it's predicted to gain under 8 meV more (16 in r²SCAN, after its first step), so distances may be a few hundredths of an Å off its own minimum, or still the last one's. One k-point can split bonds that should be equal, by as much as 6% for a soft centre in a narrow gap, and so a splitting of that size doesn't show a real distortion. A guest's move off its site may be false too. Orbitals are Kohn–Sham ones at the supercell's one k-point, which misses the band edges, and count from that functional's own valence-band top with no correction for the cell's charge, so they aren't transition levels. The nearest atoms needn't all be bonded.", "host_band_edges_on_r²SCAN's_structure_with_the_mean_potentials_aligned": {"r²SCAN": {"valence_band_top_eV": 0.0, "conduction_band_bottom_eV": 2.66}, "HSE06": {"valence_band_top_eV": -0.92, "conduction_band_bottom_eV": 2.95}}, "host_static_permittivity_in_r²SCAN_principal_values": [6.5, 6.9, 7.7], "r²SCAN": {"moments_and_shares": "within VASP's atomic spheres", "nearest_atoms_of_the_replaced_atom_Å": {"Mg": [1.97, 1.97], "Zn": [1.98, 1.98]}, "by_charge": {"+5": {"nearest_atoms_Å": {"Mg": [2.44]}, "guest_off_its_site_Å": 2.1, "largest_move_of_a_host_atom_Å": 2.66, "the_cell's_moment_μB": 0, "highest_filled_orbital": {"eV": -0.07, "percent_on_the_guest": 0}, "lowest_empty_orbital": {"eV": 3.02, "percent_on_the_guest": 1}}, "+3": {"nearest_atoms_Å": {"O": [1.42, 1.43], "Mg": [2.34]}, "guest_off_its_site_Å": 2.59, "largest_move_of_a_host_atom_Å": 1.82, "the_cell's_moment_μB": 0, "highest_filled_orbital": {"eV": 0.74, "percent_on_the_guest": 0}, "lowest_empty_orbital": {"eV": 3.5, "percent_on_the_guest": 0}}, "+2": {"nearest_atoms_Å": {"O": [2.65], "Zn": [2.05]}, "guest_off_its_site_Å": 2.37, "largest_move_of_a_host_atom_Å": 1.35, "the_cell's_moment_μB": 1, "moment_on_the_guest_μB": 0.19, "highest_filled_orbital": {"eV": 1.99, "percent_on_the_guest": 19}, "lowest_empty_orbital": {"eV": 3.04, "percent_on_the_guest": 19}}, "+1": {"nearest_atoms_Å": {"O": [1.44], "Zn": [2.01], "Mg": [2.42]}, "guest_off_its_site_Å": 2.41, "largest_move_of_a_host_atom_Å": 0.74, "the_cell's_moment_μB": 0, "highest_filled_orbital": {"eV": 2.25, "percent_on_the_guest": 17}, "lowest_empty_orbital": {"eV": 3.6, "percent_on_the_guest": 1}}}}, "HSE06": {"moments_and_shares": "Hirshfeld's and Voronoi's, in our DFT code", "nearest_atoms_of_the_replaced_atom_Å": {"Mg": [1.97, 1.98], "Zn": [1.98, 1.98]}, "by_charge": {"+5": {"nearest_atoms_Å": {"Mg": [2.43]}, "guest_off_its_site_Å": 2.1, "largest_move_of_a_host_atom_Å": 2.67, "the_cell's_moment_μB": 0, "highest_filled_orbital": {"eV": -0.08, "percent_on_the_guest": 0}, "lowest_empty_orbital": {"eV": 4.29, "percent_on_the_guest": 2}}, "+3": {"nearest_atoms_Å": {"O": [1.42, 1.42], "Mg": [2.34]}, "guest_off_its_site_Å": 2.6, "largest_move_of_a_host_atom_Å": 1.82, "the_cell's_moment_μB": 0, "highest_filled_orbital": {"eV": 1.44, "percent_on_the_guest": 3}, "lowest_empty_orbital": {"eV": 4.77, "percent_on_the_guest": 0}}, "+2": {"nearest_atoms_Å": {"Zn": [2.06], "Mg": [2.68]}, "guest_off_its_site_Å": 2.38, "largest_move_of_a_host_atom_Å": 1.33, "the_cell's_moment_μB": 1, "moment_on_the_guest_μB": 0.23, "highest_filled_orbital": {"eV": 2.67, "percent_on_the_guest": 20}, "lowest_empty_orbital": {"eV": 4.25, "percent_on_the_guest": 21}}, "+1": {"nearest_atoms_Å": {"O": [1.44], "Zn": [2.02], "Mg": [2.41]}, "guest_off_its_site_Å": 2.42, "largest_move_of_a_host_atom_Å": 0.73, "the_cell's_moment_μB": 0, "highest_filled_orbital": {"eV": 2.87}, "lowest_empty_orbital": {"eV": 4.83, "percent_on_the_guest": 1}}}}, "DD-RSH-CAM": {"moments_and_shares": "Hirshfeld's and Voronoi's, in our DFT code", "nearest_atoms_of_the_replaced_atom_Å": {"Mg": [1.96, 1.97], "Zn": [1.98, 1.98]}, "by_charge": {"+5": {"nearest_atoms_Å": {"Mg": [2.41]}, "guest_off_its_site_Å": 2.12, "largest_move_of_a_host_atom_Å": 2.65, "the_cell's_moment_μB": 0, "highest_filled_orbital": {"eV": -0.13, "percent_on_the_guest": 0}, "lowest_empty_orbital": {"eV": 6.13, "percent_on_the_guest": 2}}, "+3": {"nearest_atoms_Å": {"O": [1.41, 1.41], "Mg": [2.32]}, "guest_off_its_site_Å": 2.63, "largest_move_of_a_host_atom_Å": 1.81, "the_cell's_moment_μB": 0, "highest_filled_orbital": {"eV": 2.31, "percent_on_the_guest": 3}, "lowest_empty_orbital": {"eV": 6.67, "percent_on_the_guest": 0}}, "+1": {"nearest_atoms_Å": {"O": [1.35, 1.42], "Zn": [2.04], "Mg": [2.38]}, "guest_off_its_site_Å": 2.43, "largest_move_of_a_host_atom_Å": 0.73, "the_cell's_moment_μB": 0, "highest_filled_orbital": {"eV": 3.67}, "lowest_empty_orbital": {"eV": 6.7, "percent_on_the_guest": 1}}, "-1": {"nearest_atoms_Å": {"Zn": [2.03, 2.03], "Mg": [2.23, 2.27]}, "guest_off_its_site_Å": 0.15, "largest_move_of_a_host_atom_Å": 0.2, "the_cell's_moment_μB": 2, "moment_on_the_guest_μB": 0.96, "highest_filled_orbital": {"eV": 3.59, "percent_on_the_guest": 42}, "lowest_empty_orbital": {"eV": 6.45}}}}}, "structure": {"host": {"relaxed_in": "r²SCAN", "relaxed_by": "our DFT code", "cell": {"a": 3.265, "b": 5.614, "c": 5.153}, "sites": [["Mg", "2a", 0, 0.1706, 0], ["Zn", "2b", 0.5, 0.333, 0.5002], ["O", "2a", 0, 0.1638, 0.6163], ["O", "2b", 0.5, 0.3324, 0.1146]], "starting_structure": "an ordered model of a disordered alloy, made by putting other elements into a structure from the Materials Project or the Crystallography Open Database and relaxing it with the learned potential PET-OMat"}, "defect_in_r²SCAN": {"supercell_vectors_Å": [[-6.529, 5.614, 5.153], [-6.529, 5.614, -5.153], [-6.529, -5.614, 5.153]], "the_16_nearest_atoms_from_the_guest_by_charge_Å": {"+5": [["O", 0.0, -0.47, 1.32], ["O", 1.19, 0.29, -0.67], ["O", -1.21, 0.3, -0.65], ["Mg", -0.01, 0.76, -2.31], ["Zn", -1.81, 0.46, 1.85], ["Zn", 1.8, 0.46, 1.89], ["Zn", 1.67, 2.41, -1.04], ["Zn", -1.68, 2.41, -1.04], ["Mg", 0.0, -2.38, 2.07], ["O", 0.0, 3.23, -0.57], ["Mg", 3.13, -0.51, -1.12], ["Mg", -3.15, -0.51, -1.12], ["O", 1.63, 2.33, 1.96], ["O", -1.63, 2.33, 1.96], ["Mg", 0.0, 3.26, 1.41], ["O", -0.01, -0.46, -3.8]], "+3": [["O", -1.2, 0.69, -0.01], ["O", 0.04, -1.42, -0.02], ["O", 1.28, 0.58, -0.26], ["Mg", 1.35, -0.96, -1.66], ["Zn", -1.2, 0.7, 2.34], ["Mg", 0.13, -2.0, 2.0], ["Zn", 1.41, 0.69, 2.42], ["Mg", -3.02, -0.11, -0.58], ["Zn", -1.46, 2.66, -0.61], ["O", 0.24, -0.29, -3.14], ["Zn", 1.65, 2.64, -0.62], ["Zn", -1.58, -2.91, -0.6], ["Mg", 3.4, -0.01, -0.33], ["Zn", -1.5, 0.77, -3.16], ["O", 0.11, 3.62, 0.02], ["O", -3.15, -1.96, 0.0]], "+2": [["O", -1.12, -0.4, 0.7], ["O", 0.18, 0.32, -1.34], ["Zn", 1.47, 0.57, 1.32], ["O", 0.54, 2.34, 1.11], ["Mg", -1.41, -0.53, -2.23], ["Mg", -1.23, -2.45, 0.39], ["Mg", 2.0, -0.4, -2.17], ["Zn", -2.97, 0.56, 0.35], ["O", -1.23, -2.34, -1.55], ["Mg", 2.04, -2.31, 0.42], ["Mg", -1.16, -0.39, 2.91], ["Zn", 0.4, 2.45, -2.08], ["O", -2.91, 0.49, -1.59], ["O", 0.43, -3.21, 1.04], ["O", 2.04, -2.25, -1.55], ["Mg", -1.14, 3.23, 0.51]], "+1": [["O", 1.28, -0.49, -0.06], ["O", -0.46, 0.39, 1.31], ["Zn", -1.3, 0.58, -1.42], ["Mg", 1.22, -0.41, 2.05], ["Mg", 0.96, -2.19, -1.17], ["O", -0.77, 2.52, -0.78], ["Zn", -0.69, 2.55, 1.18], ["Zn", 2.62, 0.61, -1.17], ["Mg", -2.23, -0.28, 1.99], ["O", -0.7, -3.09, -0.63], ["O", 0.92, -2.31, 2.12], ["Mg", -2.29, -2.07, -1.25], ["Zn", -0.68, -3.16, 1.36], ["O", 2.77, 0.7, 2.11], ["O", 2.53, 2.48, -0.61], ["O", -0.73, 0.63, -3.56]]}}}, "notes": {"on all the methods": ["Charges from +5 to −3 were calculated, in a supercell of 64 atoms whose images lie 10.0 Å apart. There, at one mean-value k-point, away from Γ, VASP relaxed 251 defect structures with PBEsol, and then, with r²SCAN, the best at each charge that the defect held. A relaxation stops, often at its first step in the second functional, once it is predicted to gain under 4 meV more in the first or 8 meV in the second (16 after its first step), and that gain is counted. One that runs out of steps may have up to 50 meV left. The size correction (after Kumagai and Oba) uses a static permittivity of 6.5 to 7.7 by axis. Of the structures in PBEsol, 76 began from random distortions on the reported site, at charges of +5, +4, +3, +2, +1, 0 and −1, and six of these came to no usable end. Where PBEsol left other forms near the best there, the lowest few were relaxed in r²SCAN too. Last, 16 in PBEsol began from the best structure of a nearby charge. That stage, with its finds carried to nearby charges, lowered the first supercell's own state by 0.53 eV at +3 and 0.23 eV at +1. Since the first supercell's size can decide between close structures, one more of them, at a charge of +2, was relaxed in r²SCAN in a larger one too. So was one that came of relaxing a winner's structure at a nearby charge in the first supercell, at a charge of +1. For the charge +2 such a structure lies 0.22 eV (6% of HSE06's gap) below the earlier choice there, and 0.10 eV above it in the first supercell. It takes that one's place in both cells. A structure that was replaced didn't go on to the hybrids, in which it could be the lower. Each of two sites of O had its own search through the charges. The numbers here are for the site O1, on which the defect costs least in r²SCAN, to within 0.05 eV, at a charge of 0.", "The levels on the other site are only for information, and are from r²SCAN's energies in the first supercell, counted from HSE06's valence-band top. On O2 it costs 0.59 eV more in mid-gap, and has (+5/+4) at 0.82 eV; (+4/+2) at 2.31 eV; (+2/+1) at 3.25 eV; (+1/−1) at 3.66 eV.", "Only the nearest neighbours are listed, so longer bonds may be left out.", "An element's sites are numbered in the order in which the structure lists them.", "Every value leaves out spin–orbit coupling, which in r²SCAN hardly changes the host's gap.", "The host was relaxed with its symmetry kept. On a coarser k-mesh that both codes took, VASP's gap with the supercell's PAW files differs from our DFT code's in HSE06 by −0.040 eV (−1.0%), and in DD-RSH-CAM by −0.059 eV (−1.0%). The conduction-band bottom is set by our DFT code's gap, so depths below it from VASP's cells would change by as much against VASP's own.", "DD-RSH-CAM's share of exact exchange comes from the electronic permittivity in r²SCAN, and wasn't made self-consistent.", "The search can still miss a lower structure. In 91 settled defects of a random sample, twelve further random starting structures at each charge that they held lowered the least energy at some Fermi level by over 0.1 eV in 11, in r²SCAN's first supercell. The median of those falls was 0.4 eV (17% of the gap), and the largest 1.9 eV. Counting unstable charges too, 27 of 424 states fell by over 0.1 eV. This record's values include no such further random structures.", "At a charge of +1, the stage with random starts replaced the search's earlier state, for a gain of under 0.5 eV. That earlier state didn't go on to any larger supercell or hybrid, where it could be the lower. ", "To scale any error here, 0.1 eV is 2.6% of this crystal's gap in HSE06. The tests and other runs of ours that the methods' notes cite mostly used earlier builds of the programs."], "on r²SCAN": ["Aligned by the mean electrostatic potential, HSE06's valence-band top lies 0.92 eV below r²SCAN's, and its conduction-band bottom 0.29 eV above r²SCAN's, whose gap is 2.66 eV with the supercell's settings. Unless it is said below, a deep level stays put while those edges move, so its depth changes by that edge's shift.", "With r²SCAN, VASP also relaxed the states that are stable or nearly so in a larger supercell, of 160 atoms whose images lie 13.1 Å apart, and corrected them likewise. That changed their energies by +0.33 eV at +5, +0.43 eV at +4, +0.44 eV at +3, −0.20 eV at +2, −0.06 eV at +1 and −0.04 eV at 0. The results include those changes, while the structures and the relaxation that follows a capture are the first cell's. Any other charge takes the change of the nearest one that was repeated, or of that one's earlier structure where the larger cell chose another. A still larger cell might move (+3/+2), (+2/+1) and the formation energy by up to as much again, either way.", "The level (+5/+3) takes more than one electron at once (negative U), and there the charge +4 lies 0.47 eV higher. The level (+1/0) is shallow: no deeper state of its electron was found by a search that began in PBEsol, and a hydrogen-like model with a calculated band mass of 0.3 free-electron masses binds it by roughly 0.084 eV.", "At a charge of +5, it has 3 O at 1.40 Å, where O had 2 Mg at 1.97 Å and 2 Zn at 1.98 Å (of which 2 Mg are now 3.16 to 4.52 Å away and 2 Zn are now 2.64 Å away), and lies 2.1 Å off the site, and one O atom has moved 2.7 Å towards the defect's site.", "These energies put the crystal 51 meV per atom above its competing phases of other formulas, so it is taken as level with them, which narrows the chemical potentials' range or fixes them.", "At a charge of +5 the defect can capture an electron from the conduction-band bottom, which frees 1.96 eV. The atoms then move, by 4.7 amu^½ Å in mass-weighted distance, and give 0.46 eV to phonons, so the emission peaks at 1.49 eV. Of that relaxation, 0.12 eV is the correction for the cell's size, mostly for the ions' polarisation beyond it. The motion and its forces are only those within the cell. By the forces that set off that motion, the phonons' mean energy is 18 meV, and so the Huang–Rhys factor is 25. That makes the band 0.22 eV wide at half its height in the cold, and 0.37 eV at 300 K. The two states' parabolas cross 1.2 eV up, which is the classical barrier to capture without light. Any error in HSE06's gap passes into these energies. This capture is at the level (+5/+4), 1.91 eV above the valence-band top and 1.96 eV below the conduction-band bottom. That isn't among the levels above, since the state at a charge of +4 misses being stable by 0.47 eV where it comes nearest. In that state, with one unpaired electron and 38% of the atoms' spin on two Zn, it has 3 O at 1.40 Å, where O had 2 Mg at 1.97 Å and 2 Zn at 1.98 Å (of which 2 Mg are now 3.12 to 4.52 Å away and 2 Zn are now 2.65 Å away), and lies 2.1 Å off the site, and one O atom has moved 2.7 Å towards the defect's site. Stiff modes rule the phonons' mean energy, so the Huang–Rhys factor is a lower bound. In our tests of an earlier version of this method in GaN, emission peaks were 0.15 to 0.9 eV too low, or 4 to 26% of its gap.", "At a charge of +5 at least one starting structure didn't settle, or moved atoms too far out for this cell, and is left out. At a charge of +5 the correction for the cell's size is 6.0 eV. It takes the charge as a point, and hasn't been tested here at so high a charge, so what rests on that state is less sure than usual.", "With the Fermi level at the valence-band top, the formation energy is 10.91 eV at a charge of −1, 15.59 eV at −2 and 21.18 eV at −3. By these runs those charges are never stable, and in a larger cell the defect may not keep them.", "O₂ is taken as no richer than at 1000 K and 1 bar, and all else is at 0 K. With the Fermi level less than 1.04 eV above the valence-band top its energy is below zero, so it would form until it had pushed the Fermi level back. No growth is in equilibrium with so unstable a crystal. ", "The size correction reaches 6.0 eV in the first supercell, so the energy at a charge of +5, +4 and +3 is less sure. HSE06 often makes so wide a gap too narrow, by a few tenths of an eV or, in the widest, by over 2 eV, so levels may lie further from one edge or both than is given, and one just inside the true gap may be missed. The edges' error also passes into the formation energies of charged states, and of those with a shallow or localised carrier.", "The chemical potentials rest on energies at 0 K in r²SCAN, by our DFT code, of the elements, the host and any competing phases, each relaxed within its symmetry and searched for lower magnetic states in small cells. Those phases were picked from lists of known and predicted crystals by earlier calculations and learned potentials' estimates, so one may have been missed. Unmeasured cells that seem to be only the host with a little of the guest weren't counted.", "Between the charges +5 and +3 this B's Bader charge changes by only 0.03 e, so the carriers that make that difference probably lie mostly on the host's atoms.", "At a charge of +1, +2, +3 and +5 it has moved so far that it is really an interstitial beside a vacancy."], "on HSE06": ["Our DFT code then relaxed the perfect cell and nine of the defect's structures in HSE06, on the same lattice. The perfect cell's atoms moved by up to 0.01 Å, which gained 0.01 eV, and the defect's structures were given the same moves beforehand. The valence-band top and the gap of 3.87 eV are HSE06's by our DFT code for the crystal's own cell, whose atoms were relaxed likewise, but on a k-mesh and with its symmetry kept. That hardly changed the gap.", "At each structure's end our DFT code searched for a lower electronic state, with the net spin free. The atoms were held in that search, so it can miss a state that is lower only once they have moved. For the states that count it found none more than 0.03 eV lower.", "With r²SCAN, VASP also relaxed the states that are stable or nearly so in a larger supercell, of 160 atoms whose images lie 13.1 Å apart, and corrected them likewise. That changed their energies by +0.33 eV at +5, +0.43 eV at +4, +0.44 eV at +3, −0.20 eV at +2, −0.06 eV at +1 and −0.04 eV at 0. HSE06 wasn't run in that cell, and its energies at those charges are given the same changes. A still larger cell might move a level by up to as much again, either way. Any other charge takes the change of the nearest one that was repeated, or of that one's earlier structure where the larger cell chose another.", "As the Fermi level rises through the gap, the defect's charge goes from +5 to +3, then +2, then +1, then 0. (+5/+3) lies 1.50 eV above the valence-band top and 2.37 eV below the conduction-band bottom. No negative state was found to be stable in the gap (though the crossing (+1/−1) lies only 0.35 eV inside the conduction band).", "Counting from the valence-band top, the study from r²SCAN's energies, in the same gap, has (+5/+3) at 1.44 eV; (+3/+2) at 2.33 eV; (+2/+1) at 2.85 eV; (+1/0) shallow, about 0.084 eV from the conduction-band bottom by a hydrogen-like model.", "The defect's own relaxation in HSE06 gained 0.03 eV at +5, 0.03 eV at +4, 0.04 eV at +3, 0.03 eV at +2, 0.02 eV at +1, 0.03 eV at 0, 0.01 eV at −1, 0.02 eV at −2 and 0.02 eV at −3.", "Its luminescence isn't settled, since its relaxation energy depends too much on the supercell. The atoms then rearrange, by 16.7 amu^½ Å in mass-weighted distance. An atom moves by 1.5 Å or more, even to the nearest copy of the final structure. Any error in HSE06's gap passes into these energies.", "At a charge of +5 at least one starting structure didn't settle, or moved atoms too far out for this cell, and is left out. At a charge of +5 the correction for the cell's size is 6.0 eV. It takes the charge as a point, and hasn't been tested here at so high a charge, so what rests on that state is less sure than usual.", "A shallow level's depth isn't the hybrid's own, since the model takes the mass and permittivity that the study in r²SCAN used. The charge +2 is stable by only 0.04 eV, which is within this method's error, so it may not be stable at all. HSE06 often makes so wide a gap too narrow, by a few tenths of an eV or, in the widest, by over 2 eV, so levels may lie further from one edge or both than is given, and one just inside the true gap may be missed.", "At a charge of +1, +2, +3 and +5 it has moved so far that it is really an interstitial beside a vacancy."], "on DD-RSH-CAM": ["Our DFT code then relaxed the perfect cell and nine of the defect's structures in DD-RSH-CAM, on the same lattice. The perfect cell's atoms moved by up to 0.01 Å, which gained 0.01 eV, and the defect's structures were given the same moves beforehand. The valence-band top and the gap of 5.73 eV are DD-RSH-CAM's by our DFT code for the crystal's own cell, whose atoms were relaxed likewise, but on a k-mesh and with its symmetry kept. That widened the gap by 0.01 eV. DD-RSH-CAM's share of exact exchange falls from 100% at short range to 30% at long range, which is the inverse of the crystal's electronic permittivity, and is half way between at 0.3 Å.", "At each structure's end our DFT code searched for a lower electronic state, with the net spin free. The atoms were held in that search, so it can miss a state that is lower only once they have moved. For the states that count it found none more than 0.03 eV lower.", "With r²SCAN, VASP also relaxed the states that are stable or nearly so in a larger supercell, of 160 atoms whose images lie 13.1 Å apart, and corrected them likewise. That changed their energies by +0.33 eV at +5, +0.43 eV at +4, +0.44 eV at +3, −0.20 eV at +2, −0.06 eV at +1 and −0.04 eV at 0. DD-RSH-CAM wasn't run in that cell, and its energies at those charges are given the same changes. A still larger cell might move a level by up to as much again, either way. Any other charge takes the change of the nearest one that was repeated, or of that one's earlier structure where the larger cell chose another.", "As the Fermi level rises through the gap, the defect's charge goes from +5 to +3, then +1, then −1. (+5/+3) lies 2.93 eV above the valence-band top and 2.81 eV below the conduction-band bottom. It takes more than one electron at once (negative U), and there the charge +4 lies 0.45 eV higher. (+3/+1) lies 4.17 eV above the valence-band top and 1.56 eV below the conduction-band bottom. It takes more than one electron at once, but there the charge +2 lies 0.05 eV higher, so near that a negative U isn't shown. (+1/−1) lies 5.58 eV above the valence-band top and 0.15 eV below the conduction-band bottom. It takes more than one electron at once, but there the charge 0 lies 0.02 eV higher, so near that a negative U isn't shown.", "Counting from the valence-band top, the study from r²SCAN's energies, in HSE06's gap of 3.9 eV, has (+5/+3) at 1.44 eV; (+3/+2) at 2.33 eV; (+2/+1) at 2.85 eV; (+1/0) shallow, about 0.084 eV from the conduction-band bottom by a hydrogen-like model. That puts (+5/+3) 2.42 eV, (+3/+2) 1.54 eV and (+2/+1) 1.01 eV below HSE06's conduction-band bottom.", "At a charge of −1, with two unpaired electrons and 47% of the atoms' spin on one B, it has 2 Zn at 2.03 Å and 2 Mg at 2.23 to 2.27 Å, where O had 2 Mg at 1.97 Å and 2 Zn at 1.98 Å. At a charge of +1, it has 2 O at 1.35 to 1.42 Å and 1 Zn at 2.04 Å, where O had 2 Mg at 1.97 Å and 2 Zn at 1.98 Å (of which 2 Mg are now 3.01 to 3.40 Å away and 1 Zn is now 4.08 Å away), and lies 2.4 Å off the site, and 2 O atoms have moved 0.6 to 0.7 Å off their sites.", "The defect's own relaxation in DD-RSH-CAM gained 0.10 eV at +5, 0.12 eV at +4, 0.17 eV at +3, 0.14 eV at +2, 0.13 eV at +1, 0.14 eV at 0, 0.07 eV at −1, 0.05 eV at −2 and 0.06 eV at −3.", "The following capture's numbers are only for information, and aren't settled, since one of its two states isn't counted as stable. At a charge of +4 the defect can capture an electron from the conduction-band bottom, which frees 3.25 eV. The atoms then rearrange, by 17.7 amu^½ Å in mass-weighted distance, and give 1.51 eV to phonons, so the emission peaks at 1.74 eV. Of that relaxation, 0.71 eV is the correction for the cell's size, mostly for the ions' polarisation beyond it. The motion and its forces are only those within the cell. An atom moves by 1.5 Å or more, even to the nearest copy of the final structure. By the forces that set off that motion, the phonons' mean energy is 21 meV, and so the Huang–Rhys factor is 72. That makes the band 0.42 eV wide at half its height in the cold, and 0.68 eV at 300 K. The two states' parabolas cross 0.50 eV up, which is the classical barrier to capture without light. Any error in DD-RSH-CAM's gap passes into these energies. This capture is at the level (+4/+3), 2.48 eV above the valence-band top and 3.25 eV below the conduction-band bottom. That isn't among the levels above, since the state at a charge of +4 misses being stable by 0.45 eV where it comes nearest.", "At a charge of +5 at least one starting structure didn't settle, or moved atoms too far out for this cell, and is left out. At a charge of +5 the correction for the cell's size is 6.1 eV. It takes the charge as a point, and hasn't been tested here at so high a charge, so what rests on that state is less sure than usual.", "In our tests on oxides of Zn, Cd or main-group metals, DD-RSH-CAM's gap was usually wider than the measured one, in nine of them by 0.7 eV on average. So this gap may be too wide, and levels may lie nearer one edge or both than is given.", "At a charge of +1, +3 and +5 it has moved so far that it is really an interstitial beside a vacancy."]}, "run_times": ["HSE06 single point, with a search for lower states, in our DFT code, 2 runs (64 atoms): 73 to 159 s each on 8 vCPUs (AMD EPYC).", "HSE06 relaxation, with a search for lower states, in our DFT code, 11 runs (64 atoms): 133 to 2,174 s each on 8 vCPUs (AMD EPYC, Intel Xeon).", "HSE06 band edges of the host in our DFT code (8 atoms): 12 s on 16 vCPUs (AMD EPYC).", "HSE06 relaxation of the host's own cell in our DFT code (8 atoms): 16 s on 8 vCPUs (AMD EPYC).", "HSE06 band edges of the host in our DFT code (8 atoms): 24 s on 8 vCPUs (AMD EPYC).", "DD-RSH-CAM single point, with a search for lower states, in our DFT code, 2 runs (64 atoms): 219 to 240 s each on 8 vCPUs (AMD EPYC, Intel Xeon).", "DD-RSH-CAM relaxation, with a search for lower states, in our DFT code, 10 runs (64 atoms): 191 to 3,258 s each on 8 vCPUs (AMD EPYC, Intel Xeon).", "DD-RSH-CAM band edges of the host in our DFT code (8 atoms): 14 s on 16 vCPUs (AMD EPYC).", "DD-RSH-CAM relaxation of the host's own cell in our DFT code (8 atoms): 81 s on 8 vCPUs (Intel Xeon).", "DD-RSH-CAM band edges of the host in our DFT code (8 atoms): 54 s on 8 vCPUs (Intel Xeon).", "HSE06 single point of a reference in our DFT code, 2 runs (2 to 12 atoms): 10 to 20 s each on 8 vCPUs (AMD EPYC).", "r²SCAN single point, with a search for lower states, in our DFT code, 5 runs (64 atoms): 29 to 110 s each on 8 vCPUs (AMD EPYC, Intel Xeon).", "r²SCAN single point of a reference in our DFT code, 2 runs (2 to 12 atoms): 4 to 9 s each on 8 vCPUs (AMD EPYC).", "G₀W₀ of the host in our DFT code (8 atoms): 10 s on 16 vCPUs (AMD EPYC).", "G₀W₀ of a doped supercell in our DFT code (64 atoms): 93 s on 16 vCPUs (Intel Xeon)."]}